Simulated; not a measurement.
{"formula": "CuAl2", "space_group": "I4/mcm", "property": "the elastic constants, and the bulk, shear and Young's moduli", "method": {"name": "small strains, starting from the crystal as relaxed in LAK", "program": "VASP 6.6.1", "run_in": "LAK", "as_run": ["VASP strained the relaxed crystal, in LAK."], "in_general": "The cell is strained slightly along each independent direction, its atoms are relaxed, and the elastic constants are read from the stresses, in the ground state's own method and magnetic order. The moduli are Hill's means for a dense polycrystal at 0 K. They say how a perfect crystal gives at first, and nothing of when it yields or breaks. Our DFT code, VASP or ABINIT gives the forces and stresses, and our own scripts fit the constants to them. Outside our DFT code they also relax the atoms, and they correct VASP's stress for its cutoff."}, "notes": ["VASP strained the relaxed crystal, in LAK."], "values": {"bulk_modulus_in_GPa": 111, "shear_modulus_in_GPa": 43, "Young's_modulus_in_GPa": 114}, "structure": {"cell": {"a": 6.053, "c": 4.795}, "sites": [["Cu", "4a", 0, 0, 0.25], ["Al", "8h", 0.1577, 0.6577, 0]], "relaxed_in": "LAK", "starting_structure": "a measured one from the Crystallography Open Database"}, "notes_on_the_results": {"notes": ["Elastic constants in GPa (atoms relaxed under strains of about 2%, x along a and y in the plane of a and b): C₁₁ = 192, C₁₂ = 73.9, C₁₃ = 62.8, C₃₃ = 218, C₄₄ = 27.3, C₆₆ = 44.2.", "A polycrystal, by Hill's mean: bulk modulus 111 GPa, shear modulus 43.1 GPa, Young's modulus 114 GPa, Poisson's ratio 0.33."]}, "run_times": {"this_calculation": ["The learned potential PET-OMat, finite-difference Hessian to precondition DFT's relaxation, 4 runs (6 atoms): 13 to 18 s each on 4 vCPUs (AMD EPYC), summing to 59 s.", "VASP, LAK relaxation in a fixed cell for the elastic constants, 2 runs (6 atoms, 14×14×14 k-mesh, 5 steps): 9.6 to 10 min each on 32 vCPUs (Intel Xeon).", "VASP, LAK relaxation in a fixed cell for the elastic constants, 2 runs (6 atoms, 14×14×14 k-mesh, 3 steps): 5.3 to 5.5 min each on 16 vCPUs (AMD EPYC).", "Together these used 13 vCPU-hours."]}}